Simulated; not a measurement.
{"formula": "Mo2Co3Rh3", "space_group": "P-6m2", "property": "relaxed structure and formation energy", "method": {"name": "r²SCAN", "program": "dft", "known_error": "On magnetic metals in our tests, it missed measured formation enthalpies by 0.08 eV per atom and volumes by 2% on average. Its competing phases and elements may have used any of our builds. Put on one zero, their energies agreed within 0.13 meV per atom in nine of ten, but about one magnetic run in fifty ended in another state."}, "notes": ["A learned potential took the relaxation's first steps, and DFT finished it. No distortion of lower symmetry was looked for, except any that an order of spins or orbitals brings, so the crystal may be unstable against one.", "The hull is built from a list of measured and predicted phases of these elements, in the same method. Most of those were relaxed by a learned potential and then loosely by DFT, which in a few left the potential's cell as it was.", "In our tests the cohesive energies of 22 transition metals missed by 0.4 eV per atom on average, and a compound carries its elements' errors in proportion.", "The states at the Fermi level are averaged over about 0.1 eV.", "A label such as Mo1 counts that element's sites, in the structure's order.", "The formation energy is relative to bcc Mo, ferromagnetic fcc Co (lower in r²SCAN than its usual form) and fcc Rh.", "Our list of phases has no other structure of this formula, so none was compared.", "r²SCAN puts the magnetic metals Cr, Fe and Co too low in energy beside many of their compounds, so one that has been made can seem unstable, most of all where that element is among its competing phases. In our tests, the formation energies of CoSb, Co₂P, Zr₂Co, HfCo₂, FeGe, FeSi and Cr₃Si lay about 0.1 to 0.2 eV per atom above measured ones, but those of Pt's alloys with Cr or Fe (CrPt₃, FePt, FePt₃ and Fe₃Pt) lay about as far below.", "r²SCAN can give a metal moments that are too large, or that the real one lacks, and can choose the wrong order."], "caution": "Some of these results are doubtful; see the notes after them.", "structure": {"cell": {"a": 5.322, "c": 4.249}, "sites": [["Mo", "1a", 0, 0, 0], ["Mo", "1d", "1/3", "2/3", 0.5], ["Co", "3j", 0.4985, 0.5015, 0], ["Rh", "3k", 0.8307, 0.1693, 0.5]], "relaxed_in": "r²SCAN", "before_relaxation": {"source": "a calculated one from the Open Quantum Materials Database", "space_group": "P-6m2", "cell": {"a": 5.362, "c": 4.214}, "sites": [["Mo", "1a", 0, 0, 0], ["Mo", "1d", "1/3", "2/3", 0.5], ["Co", "3j", 0.4974, 0.5026, 0], ["Rh", "3k", 0.8299, 0.1701, 0.5]]}}, "values": {"formation_energy_eV_per_atom": -0.055, "energy_above_hull_meV_per_atom": 89, "cohesive_energy_eV_per_atom": 5.28, "band_gap_eV": 0.0, "states_at_fermi_level_per_eV_per_atom": 0.63, "unenhanced_sommerfeld_coefficient_mJ_per_K2_per_mol_of_atoms": 1.47, "density_g_per_cm3": 10.79, "volume_Å3_per_atom": 13.03, "magnetic_order": "antiferromagnetic", "kind_of_order_is_decided_in_this_method": true, "net_moment_μB_per_formula_unit": 0.0, "dimensions_of_bonding": 3, "is_polar": false, "nearest_neighbours_Å": {"Mo–Co": 2.61, "Co–Rh": 2.62, "Mo–Rh": 2.64}, "neighbours": {"Mo1": "6 Rh at 2.64 Å and 6 Co at 2.66 Å [anticuboctahedron]", "Mo2": "6 Co at 2.61 Å and 6 Rh at 2.66 Å [anticuboctahedron]", "Co": "4 Mo (2 at 2.61 and 2 at 2.66 Å), 4 Rh at 2.62 Å and 4 Co (2 at 2.64 and 2 at 2.69 Å) [anticuboctahedron]", "Rh": "4 Co at 2.62 Å, 4 Rh (2 at 2.62 and 2 at 2.70 Å) and 4 Mo (2 at 2.64 and 2 at 2.66 Å) [anticuboctahedron]"}, "shortest_distances_of_other_pairs_Å": {"Mo–Mo": 3.74}, "lowest_mixture_of_other_formulas": [{"formula": "MoRh2", "space_group": "Pnma", "share_of_atoms": 0.562, "formation_energy_eV_per_atom": -0.256, "structure_is_from": "Alexandria"}, {"formula": "Co", "share_of_atoms": 0.375}, {"formula": "Mo", "share_of_atoms": 0.062}], "energy_above_that_mixture_meV_per_atom": 89}, "notes_on_the_results": {"notes": ["In its magnetic order, a distortion shifts atoms by up to 0.03 Å, which is averaged out in the structure that is given."]}, "run_times": {"relaxation_and_ground_state": ["The learned potential PET-OMat, first guess at the structure, which DFT may not use (8 atoms): 13 s on 4 vCPUs (Intel Xeon).", "r²SCAN single point, 2 runs (8 atoms, spin-polarised): 42 s (150 k-points) and 73 s (576 k-points, light settings) on 4 vCPUs (Intel Xeon).", "r²SCAN relaxation, 5 runs (spin-polarised): from 12 s (8 atoms, 441 k-points, 6 steps) to 46 s (16 atoms, 180 k-points, 5 steps) on 16 vCPUs (Intel Xeon), summing to 2.4 min.", "r²SCAN single point, 6 runs (8 atoms): from 15 s (576 k-points, light settings) to 64 s (1,200 k-points, spin-polarised) on 4 vCPUs (Intel Xeon), summing to 3.3 min.", "r²SCAN single point, 11 runs (spin-polarised): from 7 s (16 atoms, 320 k-points, light settings) to 74 s (16 atoms, 384 k-points, light settings) on 16 vCPUs, summing to 5.6 min.", "r²SCAN single point with band energies (16 atoms, 600 k-points, bands at 210 k-points, spin-polarised): 58 s on 16 vCPUs (AMD EPYC).", "Together these used 2.8 vCPU-hours."]}}